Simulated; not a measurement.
{"formula": "Sr2Ir3PdSn4", "space_group": "P-4m2", "property": "relaxed structure and formation energy", "method": {"name": "r²SCAN", "program": "our DFT code", "known_error": "On alloys and other crystals with few anions or none in our tests, it missed measured formation enthalpies by 0.05 eV per atom and volumes by 1.5% on average. Its competing phases and elements may have used any of our builds. Put on one zero, their energies agreed within 0.13 meV per atom in nine of ten, but about one magnetic run in fifty ended in another state."}, "notes": ["A learned potential took the relaxation's first steps, and DFT finished it. No distortion of lower symmetry was looked for, except any that an order of spins or orbitals brings, so the crystal may be unstable against one.", "The values with spin–orbit coupling rest on a further run, with no atom moved. All the others leave it out. In our tests on six compounds, our DFT code and VASP differed by 0.01 eV per atom on average in the coupling's effect on the formation energy.", "The hull is built from a list of measured and predicted phases of these elements, in the same method. Most of those were relaxed by a learned potential and then loosely by DFT, which in a few left the potential's cell as it was.", "In our tests the cohesive energies of 22 transition metals missed by 0.4 eV per atom on average, and a compound carries its elements' errors in proportion.", "The states at the Fermi level are averaged over about 0.1 eV.", "A label such as Ir1 counts that element's sites, in the structure's order.", "Our list of phases has no other structure of this formula, so none was compared.", "r²SCAN puts grey tin, the reference for Sn, about 0.1 eV per atom too far below white tin, the metal (against the real difference in Mehl et al., arXiv:2010.07168). So a metal's formation energy can be about 0.1 eV too high for each Sn atom, as our fit to measured intermetallics also finds, with a wide scatter. That changes its energy above the hull only where elemental Sn is a competing phase."], "values": {"formation_energy_eV_per_atom": -0.575, "energy_above_hull_meV_per_atom": 12, "cohesive_energy_eV_per_atom": 4.79, "band_gap_eV": 0.0, "states_at_fermi_level_per_eV_per_atom": 0.66, "unenhanced_sommerfeld_coefficient_mJ_per_K2_per_mol_of_atoms": 1.55, "density_g_per_cm3": 9.8, "volume_Å3_per_atom": 22.59, "magnetic_order": "none", "formation_energy_with_spin_orbit_eV_per_atom": -0.561, "band_gap_with_spin_orbit_eV": 0.0, "states_at_fermi_level_with_spin_orbit_per_eV_per_atom": 0.67, "dimensions_of_bonding": 3, "is_polar": false, "nearest_neighbours_Å": {"Ir–Sn": 2.61, "Pd–Sn": 2.66, "Sr–Ir": 3.48}, "neighbours": {"Sr": "6 Ir (2 at 3.48 and 4 at 3.53 Å), 2 Pd at 3.48 Å and 8 Sn (4 at 3.51 and 4 at 3.55 Å) [1 more Sn at 3.93 Å]", "Ir1": "4 Sn at 2.66 Å, 4 Pd at 3.27 Å and 4 Sr at 3.48 Å", "Ir2": "5 Sn (1 at 2.61 and 4 at 2.68 Å) and 4 Sr at 3.53 Å", "Pd": "4 Sn at 2.66 Å, 4 Ir at 3.27 Å and 4 Sr at 3.48 Å", "Sn1 and Sn2": "4 Ir at 2.68 Å, 4 Sn at 3.27 Å and 4 Sr at 3.55 Å [distorted cuboctahedron]", "Sn3": "3 Ir (1 at 2.61 and 2 at 2.66 Å), 2 Pd at 2.66 Å and 4 Sr at 3.51 Å [1 more Sr at 3.93 Å]"}, "lowest_mixture_of_other_formulas": [{"formula": "SrIr2Sn2", "space_group": "P4/nmm", "share_of_atoms": 0.5, "formation_energy_eV_per_atom": -0.524, "structure_is_from": "OQMD"}, {"formula": "SrIrPdSn2", "space_group": "P4/nmm", "share_of_atoms": 0.5, "formation_energy_eV_per_atom": -0.65, "structure_is_from": "OQMD"}], "energy_above_that_mixture_meV_per_atom": 12}, "structure": {"cell": {"a": 4.619, "c": 10.587}, "sites": [["Sr", "2g", 0, 0.5, 0.2458], ["Ir", "1a", 0, 0, 0], ["Ir", "2g", 0, 0.5, 0.628], ["Pd", "1b", 0.5, 0.5, 0], ["Sn", "1c", 0.5, 0.5, 0.5], ["Sn", "1d", 0, 0, 0.5], ["Sn", "2g", 0, 0.5, 0.875]], "relaxed_in": "r²SCAN", "before_relaxation": {"source": "a calculated one from the Alexandria database", "space_group": "P-4m2", "cell": {"a": 4.675, "c": 10.576}, "sites": [["Sr", "2g", 0, 0.5, 0.2449], ["Ir", "1a", 0, 0, 0], ["Ir", "2g", 0, 0.5, 0.627], ["Pd", "1b", 0.5, 0.5, 0], ["Sn", "1c", 0.5, 0.5, 0.5], ["Sn", "1d", 0, 0, 0.5], ["Sn", "2g", 0, 0.5, 0.8759]]}}, "notes_on_the_results": {"notes": ["The formation energy is relative to fcc Sr (ferromagnetic in r²SCAN, unlike the real metal; the moments lower that metal by about 8 meV per Sr atom), fcc Ir, fcc Pd (ferromagnetic in r²SCAN, unlike the real metal; the moments lower that metal by about 10 meV per Pd atom) and grey Sn.", "The relaxed crystal is itself among the listed phases, one from Alexandria.", "No lower state came from starting with parallel or opposed spins."]}, "run_times": {"relaxation_and_ground_state": ["The learned potential PET-MAD, first guess at the structure, which DFT may not use (10 atoms): 11 s on 4 vCPUs (AMD EPYC).", "Our DFT code, r²SCAN single point, 10 runs: from 11 s (10 atoms, 144 k-points, light settings) to 60 s (20 atoms, 72 k-points, spin-polarised, light settings) on 4 vCPUs (AMD EPYC), summing to 5.4 min.", "Our DFT code, r²SCAN single point (20 atoms, 72 k-points, spin-polarised, light settings): 31 s on 16 vCPUs (AMD EPYC).", "Our DFT code, r²SCAN relaxation, 2 runs (10 atoms, 5 steps): 14 s (192 k-points) and 22 s (384 k-points) on 16 vCPUs (AMD EPYC).", "Our DFT code, r²SCAN single point with band energies (10 atoms, 196 k-points, bands at 121 k-points): 18 s on 16 vCPUs (AMD EPYC).", "Our DFT code, r²SCAN single point with density of states (10 atoms, 147 k-points, 1,176-point k-mesh for the density of states): 15 s on 16 vCPUs (AMD EPYC).", "Our DFT code, r²SCAN+SOC single point with density of states (10 atoms, 147 k-points, 1,176-point k-mesh for the density of states): 56 s on 16 vCPUs (AMD EPYC).", "Together these used 64 vCPU-minutes."]}}